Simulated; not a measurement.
{"series": "added X (8.7 per nm², or 1 for each (1×1) cell of the unreconstructed face), on bare Ru(10-10)", "what_changes": "the halogen X", "about": "These values are gathered from the members' own records, and the series may have further members that aren't given here. A pair of members is compared in the methods that have both. The methods disagree on it if two put it in opposite orders, each by more than any stated margin, and it's otherwise too close to tell if one is within that margin. Signs are counted likewise. A percentage is null where the mean size is within the margin. Agreement between methods doesn't show that they're right.", "quantities": [{"quantity": "the mean energy of 1/2 X₂(g) → X(surface), in eV", "methods_and_checks": ["r²SCAN+rVV10, on the lowest structures that a search on learned potentials and DFT's relaxations found. A mean or a change counts from the starting surface. RPBE and rev-vdW-DF2 are single points on the r²SCAN+rVV10 structures and lattice, and of those only rev-vdW-DF2 has dispersion. The cell keeps the untreated lattice, so a modified layer can be strained. Energies have no zero-point, thermal or spin–orbit terms, and none is a barrier. Against measurements, r²SCAN+rVV10 overbound atoms on metals by a mean 12% of their bonds (28% for halogens), where RPBE erred by 5%, and its shifts of levels were off by 38%. Both missed our marks."], "members": [{"member": "F", "note": "The added atoms lie on the surface, and break none of its back bonds. Its own record lists a doubt.", "r²SCAN+rVV10": -3.39, "RPBE": -2.81, "rev-vdW-DF2": -3.14}, {"member": "Cl", "note": "The added atoms lie on the surface, and break none of its back bonds. Its own record lists a doubt.", "r²SCAN+rVV10": -2.6, "RPBE": -1.78, "rev-vdW-DF2": -2.36}, {"member": "Br", "note": "The added atoms lie on the surface, and break none of its back bonds. Its own record lists a doubt.", "r²SCAN+rVV10": -2.39, "RPBE": -1.52, "rev-vdW-DF2": -2.16}, {"member": "I", "note": "The added atoms lie on the surface, and break none of its back bonds. Its own record lists a doubt.", "r²SCAN+rVV10": -2.11, "RPBE": -1.22, "rev-vdW-DF2": -1.94}], "agreement": {"margin": 0.03, "all methods": {"on_each_member's_sign": {"agree": 4, "disagree": 0}, "on_each_pair's_order": {"agree": 6, "disagree": 0}}, "RPBE against r²SCAN+rVV10": {"on_each_member's_sign": {"agree": 4, "disagree": 0}, "on_each_pair's_order": {"agree": 6, "disagree": 0}, "mean_difference": 0.79, "mean_absolute_difference_as_percent_of_the_mean_size": 30.1, "mean_absolute_difference_in_changes_between_members_as_percent_of_their_mean_size": 24.2}, "rev-vdW-DF2 against r²SCAN+rVV10": {"on_each_member's_sign": {"agree": 4, "disagree": 0}, "on_each_pair's_order": {"agree": 6, "disagree": 0}, "mean_difference": 0.223, "mean_absolute_difference_as_percent_of_the_mean_size": 8.5, "mean_absolute_difference_in_changes_between_members_as_percent_of_their_mean_size": 6.2}}}, {"quantity": "the change of the work function, in eV", "methods_and_checks": ["r²SCAN+rVV10, on the lowest structures that a search on learned potentials and DFT's relaxations found. A mean or a change counts from the starting surface. RPBE and rev-vdW-DF2 are single points on the r²SCAN+rVV10 structures and lattice, and of those only rev-vdW-DF2 has dispersion. The cell keeps the untreated lattice, so a modified layer can be strained. Energies have no zero-point, thermal or spin–orbit terms, and none is a barrier. Against measurements, r²SCAN+rVV10 overbound atoms on metals by a mean 12% of their bonds (28% for halogens), where RPBE erred by 5%, and its shifts of levels were off by 38%. Both missed our marks."], "members": [{"member": "F", "note": "Its own record lists a doubt.", "r²SCAN+rVV10": 1.72, "RPBE": 1.66, "rev-vdW-DF2": 1.59}, {"member": "Cl", "note": "Its own record lists a doubt.", "r²SCAN+rVV10": 0.0, "RPBE": 0.03, "rev-vdW-DF2": -0.1}, {"member": "Br", "note": "Its own record lists a doubt.", "r²SCAN+rVV10": -0.32, "RPBE": -0.31, "rev-vdW-DF2": -0.43}, {"member": "I", "note": "Its own record lists a doubt.", "r²SCAN+rVV10": 0.1, "RPBE": 0.08, "rev-vdW-DF2": -0.08}], "agreement": {"margin": 0.03, "all methods": {"on_each_member's_sign": {"agree": 2, "disagree": 1, "too_close_to_tell": 1}, "on_each_pair's_order": {"agree": 5, "disagree": 0, "too_close_to_tell": 1}}, "RPBE against r²SCAN+rVV10": {"on_each_member's_sign": {"agree": 3, "disagree": 0, "too_close_to_tell": 1}, "on_each_pair's_order": {"agree": 6, "disagree": 0}, "mean_difference": -0.01, "mean_absolute_difference_as_percent_of_the_mean_size": 5.6, "mean_absolute_difference_in_changes_between_members_as_percent_of_their_mean_size": 4.8}, "rev-vdW-DF2 against r²SCAN+rVV10": {"on_each_member's_sign": {"agree": 2, "disagree": 1, "too_close_to_tell": 1}, "on_each_pair's_order": {"agree": 5, "disagree": 0, "too_close_to_tell": 1}, "mean_difference": -0.13, "mean_absolute_difference_as_percent_of_the_mean_size": 24.3, "mean_absolute_difference_in_changes_between_members_as_percent_of_their_mean_size": 4.2}}}, {"quantity": "the energy to take off Ru(g), in eV", "methods_and_checks": ["r²SCAN+rVV10. Each value is one local removal from the lowest structure that a search found, with ligands from within 5 Å. What stays behind was only relaxed, so a value is an upper bound, and can jump by several eV between members with the atom that was within reach and how well its hole heals. All the methods share those structures, so their agreement doesn't make such a jump a trend in etching. None has been checked against a measurement. RPBE and rev-vdW-DF2 are single points on the r²SCAN+rVV10 structures and lattice, and of those only rev-vdW-DF2 has dispersion. The cell keeps the untreated lattice, so a modified layer can be strained. Energies have no zero-point, thermal or spin–orbit terms, and none is a barrier."], "members": [{"member": "F", "note": "Bonds cut: 8 Ru–Ru and 2 Ru–F. Its own record lists a doubt.", "r²SCAN+rVV10": 7.26, "RPBE": 6.29, "rev-vdW-DF2": 7.56}, {"member": "Cl", "note": "Bonds cut: 8 Ru–Ru and 2 Ru–Cl. Its own record lists a doubt.", "r²SCAN+rVV10": 7.3, "RPBE": 6.32, "rev-vdW-DF2": 7.71}, {"member": "Br", "note": "Bonds cut: 8 Ru–Ru and 2 Ru–Br. Its own record lists a doubt.", "r²SCAN+rVV10": 7.39, "RPBE": 6.46, "rev-vdW-DF2": 7.82}], "agreement": {"margin": 0.03, "all methods": {"on_each_member's_sign": {"agree": 3, "disagree": 0}, "on_each_pair's_order": {"agree": 2, "disagree": 0, "too_close_to_tell": 1}}, "RPBE against r²SCAN+rVV10": {"on_each_member's_sign": {"agree": 3, "disagree": 0}, "on_each_pair's_order": {"agree": 2, "disagree": 0, "too_close_to_tell": 1}, "mean_difference": -0.96, "mean_absolute_difference_as_percent_of_the_mean_size": 13.1, "mean_absolute_difference_in_changes_between_members_as_percent_of_their_mean_size": 38.5}, "rev-vdW-DF2 against r²SCAN+rVV10": {"on_each_member's_sign": {"agree": 3, "disagree": 0}, "on_each_pair's_order": {"agree": 3, "disagree": 0}, "mean_difference": 0.38, "mean_absolute_difference_as_percent_of_the_mean_size": 5.2, "mean_absolute_difference_in_changes_between_members_as_percent_of_their_mean_size": 100.0}}}, {"quantity": "the energy to take off RuX₄(g), in eV", "methods_and_checks": ["r²SCAN+rVV10. Each value is one local removal from the lowest structure that a search found, with ligands from within 5 Å. What stays behind was only relaxed, so a value is an upper bound, and can jump by several eV between members with the atom that was within reach and how well its hole heals. All the methods share those structures, so their agreement doesn't make such a jump a trend in etching. None has been checked against a measurement. RPBE and rev-vdW-DF2 are single points on the r²SCAN+rVV10 structures and lattice, and of those only rev-vdW-DF2 has dispersion. The cell keeps the untreated lattice, so a modified layer can be strained. Energies have no zero-point, thermal or spin–orbit terms, and none is a barrier."], "members": [{"member": "F", "note": "Bonds cut: 8 Ru–Ru and 6 Ru–F. It had 2 of its 4 ligands, and took 2 from other atoms. With the rest in its lowest known form it would be 6.38 eV in r²SCAN+rVV10, by a run with a doubt. Its own record lists a doubt.", "r²SCAN+rVV10": 7.08, "RPBE": 4.89, "rev-vdW-DF2": 6.78}, {"member": "Cl", "note": "Bonds cut: 10 Ru–Cl and 8 Ru–Ru. It had 2 of its 4 ligands, and took 2 from other atoms. With the rest in its lowest known form it would be 8.63 eV in r²SCAN+rVV10, by a run with a doubt. Its own record lists a doubt.", "r²SCAN+rVV10": 9.32, "RPBE": 5.58, "rev-vdW-DF2": 8.63}, {"member": "Br", "note": "Bonds cut: 8 Ru–Ru and 10 Ru–Br. It had 2 of its 4 ligands, and took 2 from other atoms. With the rest in its lowest known form it would be 8.30 eV in r²SCAN+rVV10, by a run with a doubt. Its own record lists a doubt.", "r²SCAN+rVV10": 9.03, "RPBE": 5.01, "rev-vdW-DF2": 8.35}, {"member": "I", "note": "Bonds cut: 8 Ru–Ru and 9 Ru–I. It had 1 of its 4 ligands, and took 3 from other atoms. With the rest in its lowest known form it would be 7.38 eV in r²SCAN+rVV10, by a run with a doubt. Its own record lists a doubt.", "r²SCAN+rVV10": 7.68, "RPBE": 3.69, "rev-vdW-DF2": 7.29}], "agreement": {"margin": 0.03, "all methods": {"on_each_member's_sign": {"agree": 4, "disagree": 0}, "on_each_pair's_order": {"agree": 5, "disagree": 1}}, "RPBE against r²SCAN+rVV10": {"on_each_member's_sign": {"agree": 4, "disagree": 0}, "on_each_pair's_order": {"agree": 5, "disagree": 1}, "mean_difference": -3.48, "mean_absolute_difference_as_percent_of_the_mean_size": 42.1, "mean_absolute_difference_in_changes_between_members_as_percent_of_their_mean_size": 71.1}, "rev-vdW-DF2 against r²SCAN+rVV10": {"on_each_member's_sign": {"agree": 4, "disagree": 0}, "on_each_pair's_order": {"agree": 6, "disagree": 0}, "mean_difference": -0.515, "mean_absolute_difference_as_percent_of_the_mean_size": 6.2, "mean_absolute_difference_in_changes_between_members_as_percent_of_their_mean_size": 18.1}}}, {"quantity": "the energy to take off RuX₃(g), in eV", "methods_and_checks": ["r²SCAN+rVV10. Each value is one local removal from the lowest structure that a search found, with ligands from within 5 Å. What stays behind was only relaxed, so a value is an upper bound, and can jump by several eV between members with the atom that was within reach and how well its hole heals. All the methods share those structures, so their agreement doesn't make such a jump a trend in etching. None has been checked against a measurement. RPBE and rev-vdW-DF2 are single points on the r²SCAN+rVV10 structures and lattice, and of those only rev-vdW-DF2 has dispersion. The cell keeps the untreated lattice, so a modified layer can be strained. Energies have no zero-point, thermal or spin–orbit terms, and none is a barrier."], "members": [{"member": "Cl", "note": "Bonds cut: 7 Ru–Cl and 8 Ru–Ru. It had 2 of its 3 ligands, and took 1 from other atoms. Its own record lists a doubt.", "r²SCAN+rVV10": 7.95, "RPBE": 4.91, "rev-vdW-DF2": 7.75}, {"member": "Br", "note": "Bonds cut: 8 Ru–Ru and 7 Ru–Br. It had 2 of its 3 ligands, and took 1 from other atoms. Its own record lists a doubt.", "r²SCAN+rVV10": 7.68, "RPBE": 4.44, "rev-vdW-DF2": 7.54}, {"member": "I", "note": "Bonds cut: 8 Ru–Ru and 5 Ru–I. It had 1 of its 3 ligands, and took 2 from other atoms. Its own record lists a doubt.", "r²SCAN+rVV10": 6.2, "RPBE": 3.08, "rev-vdW-DF2": 6.33}], "agreement": {"margin": 0.03, "all methods": {"on_each_member's_sign": {"agree": 3, "disagree": 0}, "on_each_pair's_order": {"agree": 3, "disagree": 0}}, "RPBE against r²SCAN+rVV10": {"on_each_member's_sign": {"agree": 3, "disagree": 0}, "on_each_pair's_order": {"agree": 3, "disagree": 0}, "mean_difference": -3.13, "mean_absolute_difference_as_percent_of_the_mean_size": 43.1, "mean_absolute_difference_in_changes_between_members_as_percent_of_their_mean_size": 11.4}, "rev-vdW-DF2 against r²SCAN+rVV10": {"on_each_member's_sign": {"agree": 3, "disagree": 0}, "on_each_pair's_order": {"agree": 3, "disagree": 0}, "mean_difference": -0.07, "mean_absolute_difference_as_percent_of_the_mean_size": 2.2, "mean_absolute_difference_in_changes_between_members_as_percent_of_their_mean_size": 18.9}}}]}